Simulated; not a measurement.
{"formula": "Hg3ZrSe2Cl6", "space_group": "P2_1/c", "property": "infrared spectrum", "method": {"name": "r²SCAN+rVV10, from the harmonic vibrations at Γ and the Born charges, with the response to a field in r²SCAN", "program": "dft", "known_error": "In our tests of r²SCAN on 200 measured infrared and Raman lines of 41 crystals, half of the frequencies were within 1.6% and nine in ten within 7%, soft ones worst, but no intensity was compared with a measurement."}, "notes": ["By symmetry, the optical modes are 15Ag + 15Bg, seen in Raman spectra alone; and 20Au + 19Bu, seen in infrared spectra alone.", "Only a few kinds of bond are examined in naming a mode's motion, so it may also stretch others.", "The lines are at their harmonic, transverse frequencies. Stability away from Γ wasn't calculated. Intensities are areas, averaged over directions and for a mole of the formula as it's written. A relative one has the largest as 100, and is null where symmetry forbids the line. Brackets give the direction of the field that is absorbed. Only the main shares of the kinetic energy are given.", "The values leave out spin–orbit coupling.", "The remaining notes are on the crystal's structure and ground state.", "The gap of a halide in r²SCAN+rVV10 is typically 25 to 35% too narrow, by our tests."], "structure": {"cell": {"a": 6.549, "b": 7.509, "c": 13.154, "beta": 92.37}, "sites": [["Hg", "2a", 0, 0, 0], ["Hg", "4e", 0.0039, 0.1984, 0.264], ["Zr", "2d", 0.5, 0, 0.5], ["Se", "4e", 0.1885, 0.5394, 0.6699], ["Cl", "4e", 0.1784, 0.6468, 0.9411], ["Cl", "4e", 0.3508, 0.0564, 0.6666], ["Cl", "4e", 0.3637, 0.2148, 0.9319]], "relaxed_in": "r²SCAN+rVV10", "starting_structure": "a measured one from the Crystallography Open Database"}, "values": {"infrared_active_lines": 39, "strongest_line_cm-1": 279, "its_intensity_km_per_mol": 644, "total_intensity_km_per_mol": 2878, "highest_polar_longitudinal_frequency_cm-1": 333, "lines": [{"frequency_cm-1": 26, "symmetry": "Ag", "relative_intensity": null, "raman_active": true, "kinetic_energy": "Hg 91%"}, {"frequency_cm-1": 27, "symmetry": "Au (∥ b)", "relative_intensity": 0, "raman_active": false, "kinetic_energy": "Hg 78%, Se 18%"}, {"frequency_cm-1": 27, "symmetry": "Bg", "relative_intensity": null, "raman_active": true, "kinetic_energy": "Hg 80%, Se 17%"}, {"frequency_cm-1": 30, "symmetry": "Au (∥ b)", "relative_intensity": 0, "raman_active": false, "kinetic_energy": "Hg 92%"}, {"frequency_cm-1": 32, "symmetry": "Au (∥ b)", "relative_intensity": 0, "raman_active": false, "kinetic_energy": "Hg 94%"}, {"frequency_cm-1": 32, "symmetry": "Ag", "relative_intensity": null, "raman_active": true, "kinetic_energy": "Hg 82%, Se 18%"}, {"frequency_cm-1": 34, "symmetry": "Bu (⊥ b)", "relative_intensity": 0, "raman_active": false, "kinetic_energy": "Hg 86%"}, {"frequency_cm-1": 39, "symmetry": "Bu (⊥ b)", "relative_intensity": 0, "raman_active": false, "kinetic_energy": "Hg 55%, Cl 30%"}, {"frequency_cm-1": 44, "symmetry": "Au (∥ b)", "relative_intensity": 2, "raman_active": false, "kinetic_energy": "Cl 74%, Zr 21%"}, {"frequency_cm-1": 48, "symmetry": "Bu (⊥ b)", "relative_intensity": 10, "raman_active": false, "kinetic_energy": "Cl 55%, Hg 31%"}, {"frequency_cm-1": 53, "symmetry": "Bg", "relative_intensity": null, "raman_active": true, "kinetic_energy": "Hg 74%, Cl 21%"}, {"frequency_cm-1": 55, "symmetry": "Ag", "relative_intensity": null, "raman_active": true, "kinetic_energy": "Hg 82%"}, {"frequency_cm-1": 57, "symmetry": "Bu (⊥ b)", "relative_intensity": 12, "raman_active": false, "kinetic_energy": "Cl 54%, Hg 26%, Zr 18%"}, {"frequency_cm-1": 57, "symmetry": "Au (∥ b)", "relative_intensity": 2, "raman_active": false, "kinetic_energy": "Hg 68%, Se 16%"}, {"frequency_cm-1": 60, "symmetry": "Bu (⊥ b)", "relative_intensity": 6, "raman_active": false, "kinetic_energy": "Cl 44%, Hg 41%"}, {"frequency_cm-1": 62, "symmetry": "Au (∥ b)", "relative_intensity": 8, "raman_active": false, "kinetic_energy": "Cl 51%, Hg 22%, Zr 22%"}, {"frequency_cm-1": 66, "symmetry": "Ag", "relative_intensity": null, "raman_active": true, "kinetic_energy": "Cl 94%"}, {"frequency_cm-1": 67, "symmetry": "Bg", "relative_intensity": null, "raman_active": true, "kinetic_energy": "Cl 94%"}, {"frequency_cm-1": 67, "symmetry": "Au (∥ b)", "relative_intensity": 2, "raman_active": false, "kinetic_energy": "Hg 54%, Cl 25%"}, {"frequency_cm-1": 69, "symmetry": "Bu (⊥ b)", "relative_intensity": 1, "raman_active": false, "kinetic_energy": "Hg 84%"}, {"frequency_cm-1": 71, "symmetry": "Au (∥ b)", "relative_intensity": 2, "raman_active": false, "kinetic_energy": "Hg 42%, Cl 36%, Zr 17%"}, {"frequency_cm-1": 76, "symmetry": "Ag", "relative_intensity": null, "raman_active": true, "kinetic_energy": "Cl 97%"}, {"frequency_cm-1": 78, "symmetry": "Bg", "relative_intensity": null, "raman_active": true, "kinetic_energy": "Cl 69%, Hg 25%"}, {"frequency_cm-1": 83, "symmetry": "Bg", "relative_intensity": null, "raman_active": true, "kinetic_energy": "Hg 69%, Cl 19%"}, {"frequency_cm-1": 87, "symmetry": "Bu (⊥ b)", "relative_intensity": 5, "raman_active": false, "kinetic_energy": "Hg 61%, Se 20%, Cl 18%"}, {"frequency_cm-1": 90, "symmetry": "Ag", "relative_intensity": null, "raman_active": true, "kinetic_energy": "Cl 98%"}, {"frequency_cm-1": 91, "symmetry": "Au (∥ b)", "relative_intensity": 0, "raman_active": false, "kinetic_energy": "Cl 94%"}, {"frequency_cm-1": 92, "symmetry": "Bg", "relative_intensity": null, "raman_active": true, "kinetic_energy": "Cl 95%"}, {"frequency_cm-1": 95, "symmetry": "Bu (⊥ b)", "relative_intensity": 0, "raman_active": false, "kinetic_energy": "Cl 91%"}, {"frequency_cm-1": 97, "symmetry": "Au (∥ b)", "relative_intensity": 0, "raman_active": false, "kinetic_energy": "Cl 89%"}, {"frequency_cm-1": 99, "symmetry": "Bu (⊥ b)", "relative_intensity": 7, "raman_active": false, "kinetic_energy": "Cl 80%"}, {"frequency_cm-1": 123, "symmetry": "Bu (⊥ b)", "relative_intensity": 4, "raman_active": false, "kinetic_energy": "Cl 95%"}, {"frequency_cm-1": 124, "symmetry": "Au (∥ b)", "relative_intensity": 2, "raman_active": false, "kinetic_energy": "Cl 94%"}, {"frequency_cm-1": 134, "symmetry": "Au (∥ b)", "relative_intensity": 9, "raman_active": false, "kinetic_energy": "Cl 70%, Zr 29%"}, {"frequency_cm-1": 137, "symmetry": "Bu (⊥ b)", "relative_intensity": 0, "raman_active": false, "kinetic_energy": "Cl 67%, Zr 31%"}, {"frequency_cm-1": 146, "symmetry": "Ag", "relative_intensity": null, "raman_active": true, "kinetic_energy": "Cl 97%"}, {"frequency_cm-1": 148, "symmetry": "Bg", "relative_intensity": null, "raman_active": true, "kinetic_energy": "Cl 96%"}, {"frequency_cm-1": 149, "symmetry": "Bu (⊥ b)", "relative_intensity": 15, "raman_active": false, "kinetic_energy": "Cl 59%, Zr 36%"}, {"frequency_cm-1": 150, "symmetry": "Au (∥ b)", "relative_intensity": 0, "raman_active": false, "kinetic_energy": "Cl 61%, Zr 36%"}, {"frequency_cm-1": 153, "symmetry": "Ag", "relative_intensity": null, "raman_active": true, "kinetic_energy": "Cl 81%, Se 19%"}, {"frequency_cm-1": 155, "symmetry": "Bg", "relative_intensity": null, "raman_active": true, "kinetic_energy": "Cl 96%"}, {"frequency_cm-1": 156, "symmetry": "Bu (⊥ b)", "relative_intensity": 16, "raman_active": false, "kinetic_energy": "Cl 71%, Zr 26%"}, {"frequency_cm-1": 158, "symmetry": "Ag", "relative_intensity": null, "raman_active": true, "kinetic_energy": "Cl 74%, Se 26%"}, {"frequency_cm-1": 159, "symmetry": "Bg", "relative_intensity": null, "raman_active": true, "kinetic_energy": "Cl 96%"}, {"frequency_cm-1": 160, "symmetry": "Au (∥ b)", "relative_intensity": 3, "raman_active": false, "kinetic_energy": "Cl 75%, Zr 18%"}, {"frequency_cm-1": 163, "symmetry": "Ag", "relative_intensity": null, "raman_active": true, "kinetic_energy": "Se 62%, Cl 37%"}, {"frequency_cm-1": 174, "symmetry": "Au (∥ b)", "relative_intensity": 1, "raman_active": false, "kinetic_energy": "Se 90%", "motion": "stretches Hg–Se"}, {"frequency_cm-1": 179, "symmetry": "Bg", "relative_intensity": null, "raman_active": true, "kinetic_energy": "Se 94%", "motion": "stretches Hg–Se"}, {"frequency_cm-1": 187, "symmetry": "Ag", "relative_intensity": null, "raman_active": true, "kinetic_energy": "Se 87%", "motion": "stretches Hg–Se"}, {"frequency_cm-1": 189, "symmetry": "Bg", "relative_intensity": null, "raman_active": true, "kinetic_energy": "Se 90%", "motion": "stretches Hg–Se"}, {"frequency_cm-1": 189, "symmetry": "Bu (⊥ b)", "relative_intensity": 0, "raman_active": false, "kinetic_energy": "Se 96%", "motion": "stretches Hg–Se"}, {"frequency_cm-1": 222, "symmetry": "Bu (⊥ b)", "relative_intensity": 4, "raman_active": false, "kinetic_energy": "Se 57%, Hg 39%", "motion": "stretches Hg–Se"}, {"frequency_cm-1": 223, "symmetry": "Au (∥ b)", "relative_intensity": 3, "raman_active": false, "kinetic_energy": "Se 61%, Hg 37%", "motion": "stretches Hg–Se"}, {"frequency_cm-1": 229, "symmetry": "Ag", "relative_intensity": null, "raman_active": true, "kinetic_energy": "Se 63%, Hg 35%", "motion": "stretches Hg–Se"}, {"frequency_cm-1": 230, "symmetry": "Bg", "relative_intensity": null, "raman_active": true, "kinetic_energy": "Se 61%, Hg 38%", "motion": "stretches Hg–Se"}, {"frequency_cm-1": 232, "symmetry": "Au (∥ b)", "relative_intensity": 17, "raman_active": false, "kinetic_energy": "Se 64%, Hg 34%", "motion": "stretches Hg–Se"}, {"frequency_cm-1": 232, "symmetry": "Bu (⊥ b)", "relative_intensity": 13, "raman_active": false, "kinetic_energy": "Se 64%, Hg 33%", "motion": "stretches Hg–Se"}, {"frequency_cm-1": 246, "symmetry": "Ag", "relative_intensity": null, "raman_active": true, "kinetic_energy": "Cl 99%", "motion": "stretches Zr–Cl"}, {"frequency_cm-1": 250, "symmetry": "Bg", "relative_intensity": null, "raman_active": true, "kinetic_energy": "Cl 99%", "motion": "stretches Zr–Cl"}, {"frequency_cm-1": 253, "symmetry": "Ag", "relative_intensity": null, "raman_active": true, "kinetic_energy": "Cl 100%", "motion": "stretches Zr–Cl"}, {"frequency_cm-1": 256, "symmetry": "Bg", "relative_intensity": null, "raman_active": true, "kinetic_energy": "Cl 99%", "motion": "stretches Zr–Cl"}, {"frequency_cm-1": 272, "symmetry": "Au (∥ b)", "relative_intensity": 31, "raman_active": false, "kinetic_energy": "Cl 61%, Zr 39%", "motion": "stretches Zr–Cl"}, {"frequency_cm-1": 273, "symmetry": "Bu (⊥ b)", "relative_intensity": 51, "raman_active": false, "kinetic_energy": "Cl 61%, Zr 39%", "motion": "stretches Zr–Cl"}, {"frequency_cm-1": 278, "symmetry": "Au (∥ b)", "relative_intensity": 63, "raman_active": false, "kinetic_energy": "Cl 61%, Zr 36%", "motion": "stretches Zr–Cl"}, {"frequency_cm-1": 279, "symmetry": "Bu (⊥ b)", "relative_intensity": 100, "raman_active": false, "kinetic_energy": "Cl 61%, Zr 36%", "motion": "stretches Zr–Cl"}, {"frequency_cm-1": 286, "symmetry": "Bu (⊥ b)", "relative_intensity": 55, "raman_active": false, "kinetic_energy": "Cl 59%, Zr 38%", "motion": "stretches Zr–Cl"}, {"frequency_cm-1": 313, "symmetry": "Au (∥ b)", "relative_intensity": 0, "raman_active": false, "kinetic_energy": "Cl 58%, Zr 40%", "motion": "stretches Zr–Cl"}, {"frequency_cm-1": 323, "symmetry": "Bg", "relative_intensity": null, "raman_active": true, "kinetic_energy": "Cl 100%", "motion": "stretches Zr–Cl"}, {"frequency_cm-1": 325, "symmetry": "Ag", "relative_intensity": null, "raman_active": true, "kinetic_energy": "Cl 100%", "motion": "stretches Zr–Cl"}]}, "ground_state": {"method": "r²SCAN+rVV10", "program": "dft", "energy_above_hull_meV_per_atom": 0, "magnetic_order": "none"}, "notes_on_the_results": {"notes": ["The Born charges, as means over directions and each element's atoms, are 1.90 for Hg, 5.45 for Zr, −0.82 for Se and −1.58 for Cl. A line's dipole needn't follow from the mean Born charges, since their principal values run from 1.38 to 2.61 for Hg, from −1.27 to −0.09 for Se and from −2.99 to −0.59 for Cl."]}, "run_times": {"this_property": ["r²SCAN+rVV10 finite-difference Γ-point phonons with their ground state (24 atoms, 18 k-points): 4.0 min on 16 vCPUs (AMD EPYC).", "r²SCAN DFPT permittivity and Born charges with their ground state (24 atoms, 18 k-points, further k-points of its own for the field's response): 1.7 min on 4 vCPUs (Intel Xeon 6975P-C).", "Together these used 71 vCPU-minutes."]}}